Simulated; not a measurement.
{"formula": "MgCd5Cl12", "space_group": "C2/m", "property": "refractive index and optical absorption", "method": {"name": "r²SCAN+rVV10 by independent particles, moved to HSE06's gap, without excitons, local fields, phonons or spin–orbit coupling", "program": "dft", "known_error": "In our tests on 54 crystals with direct gaps over 1.2 eV, it missed the refractive index measured below the gap by 3% on average, while Abbe numbers were about a quarter too high, and absorption near the edge was often only half the measured."}, "notes": ["Local fields would lower the index and the absorption most for light polarised perpendicular to its layers. In our tests on four layered semiconductors, that index less the one within the layers was 0.2 to 0.6 too high, so a large birefringence may be half the real one, and a small one many times too small or of the wrong sign.", "The onsets rest on HSE06's gap, which is too narrow in such halides, and leave out excitons, which lower a real edge and so take back part of that error. In our tests on five, that gap lay from 1.5 eV under the measured edge of absorption to 0.3 above it.", "The remaining notes are on the crystal's structure and ground state.", "The gap of a halide in r²SCAN+rVV10 is typically 25 to 35% too narrow, by our tests."], "values": {"refractive_index_at_long_wavelengths": 1.82, "electronic_permittivity": 3.33, "refractive_index_at_589_nm": 1.86, "refractive_index_at_589_nm_by_polarisation": {"perpendicular to the ab plane": 1.83, "along a": 1.87, "along b": 1.87}, "birefringence_at_long_wavelengths": 0.04, "birefringence_at_589_nm": 0.042, "abbe_number": 39, "onset_of_direct_absorption_at_1_per_μm_eV": 5.3, "onset_above_band_gap_eV": 0.16, "onset_of_direct_absorption_at_10_per_μm_eV": 5.98, "direct_absorption_at_589_nm_per_μm": 0, "efficiency_of_an_ideal_solar_cell_0.5_μm_thick_by_direct_absorption_percent": 0.0}, "structure": {"cell": {"a": 6.577, "b": 11.391, "c": 11.857, "beta": 79.35}, "sites": [["Mg", "2a", 0, 0, 0], ["Cd", "2d", 0, 0.5, 0.5], ["Cd", "4g", 0, 0.3333, 0], ["Cd", "4h", 0, 0.1667, 0.5], ["Cl", "4i", 0.2087, 0, 0.3753], ["Cl", "4i", 0.3595, 0, 0.8799], ["Cl", "8j", 0.1197, 0.1597, 0.1201], ["Cl", "8j", 0.2081, 0.3331, 0.3751]], "relaxed_in": "r²SCAN+rVV10", "starting_structure": "a calculated one from the Alexandria database"}, "ground_state": {"method": "r²SCAN+rVV10", "program": "dft", "energy_above_hull_meV_per_atom": 4, "magnetic_order": "none"}, "notes_on_the_results": {"notes": ["Every transition is moved up by 0.80 eV, which makes the least direct gap 5.15 eV, as in HSE06. That is also its band gap, to within 0.02 eV. The calculated cell is nearly 3 copies of a smaller one, whose bands it folds together, so the least direct gap here may be an indirect gap of that smaller cell.", "The transition across r²SCAN+rVV10's least direct gap, at Γ in this cell's folded zone, is forbidden or nearly so: its Kane energy 2|p|²/m is under 0.01 eV. The first transition at that point whose mean Kane energy is 1 eV or more lies 0.11 eV higher.", "Some polarisation reaches 1 per μm at 5.26 eV, and at 5.57 eV all of them do, a spread of 0.32 eV. The first polarisation lies perpendicular to the ab plane and the last along b, 90° apart.", "Up to 12 eV, the mean ε₂, smoothed by 0.1 eV, has peaks of 4.5 at 7.8 eV and 6.0 at 9.0 eV."]}, "run_times": {"this_property": ["HSE06 single point with band energies (18 atoms, 12 k-points, bands at 5 k-points): 39 s on 16 vCPUs (Intel Xeon).", "r²SCAN+rVV10 single point with independent-particle optics (18 atoms, 40 k-points, 20-point k-mesh for the optics, 177 bands, k·p interpolation between the k-points): 3.5 min on 4 vCPUs (Intel Xeon).", "r²SCAN+rVV10 single point with independent-particle optics (18 atoms, 40 k-points, 1 k-point for the optics, 41 empty bands): 78 s on 4 vCPUs (Intel Xeon).", "Together these used 30 vCPU-minutes."]}}